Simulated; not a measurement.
{"formula": "C7H6BNO2", "space_group": "Fdd2", "property": "effective masses", "method": {"name": "r²SCAN+rVV10 without spin–orbit coupling or phonons, as the bare bands' conductivity masses, averaged over each edge's carriers at 300 K", "program": "The DFT code and BoltzTraP2 26.3.1"}, "notes": ["A carrier's mass is the harmonic mean over directions.", "The distance to the next band is the least at one k-point, among the states within 0.1 eV of the edge.", "A density-of-states mass gives the effective density of states at 300 K, and can lie under the conductivity mass where a band isn't parabolic.", "Values are capped at 50 mₑ. A heavier mass is only rough, and the interpolation's noise can make it far too light.", "Coordinates of k are in the reciprocal axes of the conventional cell.", "The remaining notes are on the crystal's structure and ground state.", "In a crystal of molecules, the gap in r²SCAN+rVV10 was typically 35 to 45% narrower than by G₀W₀ in our tests."], "caution": "Some of these results are doubtful; see the notes after them.", "values": {"electron_mass_mₑ": 18, "electron_masses_by_direction_mₑ": {"along b": 12, "along a": 20, "along c": 36}, "electron_density_of_states_mass_mₑ": 10, "effective_density_of_conduction_states_at_300_K_per_cm3": 8.5e+20, "conduction_bottom_at": "Γ", "distance_to_the_next_conduction_band_eV": 0.0, "hole_mass_mₑ": 41, "hole_masses_by_direction_mₑ": {"along c": 26, "along a": 44, "along b": "over 50"}, "hole_density_of_states_mass_mₑ": 23, "effective_density_of_valence_states_at_300_K_per_cm3": 2.7e+21, "valence_top_at": "near k = (0, 0, 0.34)", "distance_to_the_next_valence_band_eV": 0.0}, "structure": {"cell": {"a": 11.129, "b": 30.007, "c": 7.719}, "sites": [["C", "16b", 0.0186, 0.1426, 0], ["C", "16b", 0.0343, 0.0625, 0.9729], ["C", "16b", 0.0511, 0.4429, 0.6042], ["C", "16b", 0.0688, 0.105, 0.922], ["C", "16b", 0.0666, 0.3634, 0.6321], ["C", "16b", 0.1012, 0.4061, 0.6846], ["C", "16b", 0.1166, 0.3242, 0.7121], ["H", "16b", 0.0743, 0.0336, 0.9109], ["H", "16b", 0.0788, 0.4759, 0.6451], ["H", "16b", 0.0656, 0.0772, 0.5627], ["H", "16b", 0.0852, 0.1607, 0.5395], ["H", "16b", 0.1172, 0.234, 0.7782], ["H", "16b", 0.1354, 0.1094, 0.8208], ["B", "16b", 0.0461, 0.1912, 0.9498], ["O", "16b", 0.0097, 0.2747, 0.5436], ["O", "16b", 0.1195, 0.2023, 0.8185], ["N", "16b", 0.0919, 0.2834, 0.6762]], "relaxed_in": "r²SCAN+rVV10", "starting_structure": "a measured one from the Crystallography Open Database"}, "ground_state": {"method": "r²SCAN+rVV10", "program": "dft", "energy_above_hull_meV_per_atom": 327, "magnetic_order": "none"}, "notes_on_the_results": {"notes": ["Holes, whose edge lies at a point near k = (0, 0, 0.34): 25.5 mₑ along c, 44.4 along a and 94 along b, with a harmonic mean of 41.4. Their density-of-states mass, with all bands and valleys, is 22.9 mₑ. At the edge's own wavevector, the next band lies 0.02 eV lower. Among the states within 0.1 eV of the edge, that vertical distance falls to zero.", "HSE06 puts the valence top at zone-boundary point k = (0.5, 0.5, 0.5), so the holes' masses may differ from these.", "The remaining notes are on the crystal's structure and ground state.", "Its volume ends 7% smaller than in the measured structure from which it began. The calculation leaves out thermal and zero-point expansion."], "on_the_method": {"known_error": "We have no test on crystals of molecules or on bands as narrow as its electrons' and holes', whose masses depend strongly on the functional, and whose real carriers often hop as small polarons."}}, "run_times": {"this_property": ["r²SCAN+rVV10 single point with band energies, 6 runs (68 atoms, 15 k-points): from 12 s (bands at 1 k-point) to 6.6 min (bands at 320 k-points) on 16 vCPUs (Intel Xeon), summing to 13 min.", "BoltzTraP2, band interpolation and Boltzmann transport (68 atoms, 12 bands, 215 irreducible k-points): 4 s on 4 vCPUs (Intel Xeon).", "Together these used 3.6 vCPU-hours."]}}